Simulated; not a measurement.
{"formula": "Pb3O2(SO4)", "space_group": "P2_1/m", "property": "refractive index and optical absorption", "method": {"name": "r²SCAN+rVV10 by independent particles, moved to HSE06's gap, without excitons, local fields, phonons or spin–orbit coupling", "program": "dft", "known_error": "In our tests on 54 crystals with direct gaps over 1.2 eV, it missed the refractive index measured below the gap by 3% on average, while Abbe numbers were about a quarter too high, and absorption near the edge was often only half the measured."}, "notes": ["Local fields would lower the index and the absorption most for light polarised perpendicular to its chains. If p, d or f levels of Pb form a band edge, spin–orbit coupling mixes them, which can brighten a weak or forbidden transition, though not one that parity forbids, and can shrink the spread between polarisations.", "The onsets share the error of HSE06's gap. In our tests on 56 compounds of Tl, Pb or Bi, HSE06 without spin–orbit coupling missed the measured gap by 0.5 eV on average, and was usually too wide.", "Coordinates of k are in the reciprocal axes of the conventional cell.", "The remaining notes are on the crystal's structure and ground state.", "The gap in r²SCAN+rVV10 is typically 20 to 30% too narrow, by our tests.", "With spin–orbit coupling a gap in r²SCAN+rVV10 is usually too narrow, so it needn't be nearer the real one than the gap without."], "caution": "Some of these results are doubtful; see the notes after them.", "structure": {"cell": {"a": 7.12, "b": 5.747, "c": 7.996, "beta": 101.55}, "sites": [["Pb", "2e", 0.0829, 0.25, 0.373], ["Pb", "2e", 0.225, 0.25, 0.8473], ["Pb", "2e", 0.6035, 0.25, 0.4166], ["S", "2e", 0.6993, 0.25, 0.859], ["O", "2e", 0.8216, 0.25, 0.726], ["O", "2e", 0.8241, 0.25, 0.0294], ["O", "4f", 0.1762, 0.0011, 0.6198], ["O", "4f", 0.4267, 0.5412, 0.1653]], "relaxed_in": "r²SCAN+rVV10", "starting_structure": "a measured one from the Crystallography Open Database"}, "values": {"refractive_index_at_long_wavelengths": 2.1, "electronic_permittivity": 4.4, "refractive_index_at_589_nm": 2.17, "refractive_index_at_589_nm_by_polarisation": {"perpendicular to the ab plane": 2.09, "along a": 2.2, "along b": 2.2}, "birefringence_at_long_wavelengths": 0.094, "birefringence_at_589_nm": 0.11, "abbe_number": 22, "onset_of_direct_absorption_at_1_per_μm_eV": 3.94, "onset_above_band_gap_eV": 0.06, "onset_of_direct_absorption_at_10_per_μm_eV": 4.48, "direct_absorption_at_589_nm_per_μm": 0, "efficiency_of_an_ideal_solar_cell_0.5_μm_thick_by_direct_absorption_percent": 0.0}, "ground_state": {"method": "r²SCAN+rVV10", "program": "dft", "energy_above_hull_meV_per_atom": 4, "magnetic_order": "none"}, "notes_on_the_results": {"notes": ["Every transition is moved up by 0.60 eV, which makes the least direct gap 3.94 eV, as in HSE06. The band gap in HSE06 is 3.88 eV, and without phonons nothing is absorbed between the two.", "The transition across r²SCAN+rVV10's least direct gap, at a point near k = (0.12, 0.19, 0.14), is weak: its Kane energy 2|p|²/m is 0.26 eV, as a mean over polarisations. The first transition at that point whose mean Kane energy is 1 eV or more lies 0.61 eV higher.", "Some polarisation reaches 1 per μm at 3.94 eV, and at 4.38 eV all of them do, a spread of 0.45 eV. The first polarisation lies along b and the last along b, 0° apart.", "Up to 11 eV, the mean ε₂, smoothed, has peaks of 5.7 at 5.3 eV and 5.8 at 8.0 eV.", "Spin–orbit coupling, which is left out, narrows the least direct gap by 0.18 eV, and may move the onsets by as much."]}, "run_times": {"this_property": ["HSE06 single point with band energies (20 atoms, 18 k-points, bands at 10 k-points): 35 s on 16 vCPUs (AMD EPYC).", "r²SCAN+rVV10 single point with independent-particle optics (20 atoms, 54 k-points, 66 empty bands): 8.1 min on 4 vCPUs (AMD EPYC).", "r²SCAN+rVV10 single point with independent-particle optics (20 atoms, 54 k-points, 1 k-point for the optics, 34 empty bands): 13 s on 16 vCPUs (AMD EPYC).", "Together these used 45 vCPU-minutes."]}}